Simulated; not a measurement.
{"formula": "Ti2FeNiBi2", "space_group": "I-42d", "property": "orbital make-up of the electronic states", "method": {"name": "r²SCAN, with Löwdin's projections of the states", "program": "our DFT code", "known_error": "In our tests on 61 crystals, our DFT code and VASP agreed within 0.05 eV on a centre and 1 point on a share nine times in ten, but another choice of orbitals often changes a share by 10 to 60% of itself, and typically moves a centre by 0.1 eV, or by 0.3 for an early metal's d and 0.7 for a metal's p."}, "notes": ["Our DFT code projects the states on free atoms' orbitals, made orthogonal by Löwdin's method, and our own script averages over energy, so counts and shares are approximate.", "A shell's centre is the mean energy of the middle 80% of its filled states, over all its element's atoms, and its marks are the means around their 10% and 90% points. Its count includes its share of the bonds, so a formally empty shell has one too.", "Energies are from the valence-band top, and states are counted down to −12 eV, or −17 for Ti 3d, Bi 6s and Bi 6p. A shell may have gaps between its marks, so its centre is a mean and needn't be a level. Weight in a distant band can pull a mark far out, and the centre too.", "The shares of the highest filled and the lowest empty state are means over any states that are degenerate with them. Those within 0.3 eV can differ, since a flatter band nearby can outweigh that state.", "The rest of the states lies in shells that aren't named, such as most elements' outer s, or in no orbital, as between the atoms. Most metals' empty p shells aren't projected on, so their neighbours' counts and shares take in part of that weight.", "These states are calculated without spin–orbit coupling, which would split Bi 6p.", "The remaining notes are on the crystal's structure and ground state.", "r²SCAN puts the magnetic metals Cr, Fe and Co too low in energy beside many of their compounds, so one that has been made can seem unstable, most of all where that element is among its competing phases.", "Without spin–orbit coupling, the gap in r²SCAN of a compound of Pb, Bi or Po can be far wider than the real one, as it is in PbTe and Bi₂Te₃.", "r²SCAN can choose the wrong magnetic order, or give one to a crystal that really has none."], "structure": {"cell": {"a": 6.053, "c": 12.083}, "sites": [["Ti", "8d", 0.2384, 0.25, 0.125], ["Fe", "4a", 0, 0, 0], ["Ni", "4b", 0, 0, 0.5], ["Bi", "8d", 0.7458, 0.25, 0.125]], "relaxed_in": "r²SCAN", "starting_structure": "a calculated one from the Open Quantum Materials Database"}, "values": {"filled_shells": {"Ti 3d": {"electrons_per_atom": 2.9, "centre_eV": -1.9, "lower_mark_eV": -4.5, "upper_mark_eV": -0.7}, "Fe 3d": {"electrons_per_atom": 7.0, "centre_eV": -1.85, "lower_mark_eV": -3.5, "upper_mark_eV": -0.7}, "Ni 3d": {"electrons_per_atom": 8.9, "centre_eV": -2.56, "lower_mark_eV": -3.8, "upper_mark_eV": -1.7}, "Bi 6s": {"electrons_per_atom": 1.6, "centre_eV": -11.98, "lower_mark_eV": -12.6, "upper_mark_eV": -9.6}, "Bi 6p": {"electrons_per_atom": 3.8, "centre_eV": -3.87, "lower_mark_eV": -5.7, "upper_mark_eV": -1.5}}, "shares_within_0.3_eV_of_the_valence_band_top_percent": {"Fe 3d": 54, "Ti 3d": 28, "Bi 6p": 5, "Ni 3d": 3, "the rest": 9}, "shares_within_0.3_eV_of_the_conduction_band_bottom_percent": {"Ti 3d": 62, "Ni 3d": 14, "Fe 3d": 13, "Bi 6p": 8, "the rest": 4}, "shares_of_the_highest_filled_state_percent": {"Fe 3d": 59, "Ti 3d": 19, "Bi 6p": 5, "Ni 3d": 4, "Bi 6s": 1, "the rest": 12}, "shares_of_the_lowest_empty_state_percent": {"Ti 3d": 60, "Ni 3d": 19, "Fe 3d": 14, "Bi 6p": 5, "the rest": 1}}, "ground_state": {"method": "r²SCAN", "program": "our DFT code", "energy_above_hull_meV_per_atom": 46, "magnetic_order": "ferrimagnetic"}, "run_times": {"this_property": ["Our DFT code, r²SCAN single point with density of states (12 atoms, 6×6×6 k-mesh, 10×10×10 k-mesh for the density of states, spin-polarised): 1.7 min on 16 vCPUs (AMD EPYC)."]}}